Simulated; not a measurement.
{"formula": "Nb2Mn3Ir", "space_group": "C2/m", "property": "electric field gradients and quadrupole couplings", "method": {"name": "r²SCAN", "program": "our DFT code", "known_error": "In our tests on 74 crystals, none a known magnet or with a U, 83 quadrupole couplings lay typically 10% from the measured ones, but small ones can be far off, and in four salts with nearly degenerate d orbitals Fe's Mössbauer splittings were mostly 1.6 to 3 times too large."}, "notes": ["The gradients are for atoms at rest. Vzz is the tensor's principal value of largest size. A coupling is the size of eQVzz/h, for the isotope's tabulated quadrupole moment Q (Stone, IAEA, INDC(NDS)-0833, 2021). A site's number counts its element's sites in the structure's order. The gradients are calculated with harder PAW data than usual, which can change the gradients at elements other than Ir by about a tenth.", "Spin–orbit coupling is left out, which can move the gradients at and beside Ir. In our tests it moved some heavy elements' by next to nothing, and Bi's in Bi₂Se₃ by over half.", "The gradient at Ir is less sure than the known error says. In our repeats of gradients over 0.3 × 10²¹ V/m² that passed our other checks, our DFT code's and VASP's sizes differed by over a quarter at 17 of 48 sites of Ni and 12 of 44 of Ir, against 4% of all others.", "The remaining notes are on the crystal's structure and ground state.", "A non-collinear magnetic order, of which none was calculated, may be lower.", "r²SCAN can give a metal moments that are too large, or that the real one lacks, and can choose the wrong order.", "r²SCAN's large moments on Mn made several metals' volumes over 5% too large in our tests."], "caution": "Some of these results are doubtful; see the notes after them.", "structure": {"cell": {"a": 8.624, "b": 5.002, "c": 5.075, "beta": 124.66}, "sites": [["Nb", "4i", 0.3753, 0, 0.6281], ["Mn", "2a", 0, 0, 0], ["Mn", "4e", 0.25, 0.25, 0], ["Ir", "2c", 0, 0, 0.5]], "relaxed_in": "r²SCAN", "starting_structure": "a calculated one from the Alexandria database"}, "values": {"sites": {"Nb": {"Vzz_1e21_V_per_m2": -2.64, "asymmetry": 0.41, "isotope": "93Nb", "quadrupole_coupling_size_MHz": 20.4, "highest_NQR_line_MHz": 3.35}, "Mn1": {"Vzz_1e21_V_per_m2": -3.32, "asymmetry": 0.31, "isotope": "55Mn", "quadrupole_coupling_size_MHz": 26.5, "highest_NQR_line_MHz": 7.81}, "Mn2": {"Vzz_1e21_V_per_m2": -3.32, "asymmetry": 0.31, "isotope": "55Mn", "quadrupole_coupling_size_MHz": 26.5, "highest_NQR_line_MHz": 7.8}}}, "ground_state": {"method": "r²SCAN", "program": "our DFT code", "energy_above_hull_meV_per_atom": 29, "magnetic_order": "antiferromagnetic"}, "notes_on_the_results": {"notes": ["By Löwdin's projections, Ir's d orbitals hold 7.94 electrons, and dxy + dx²−y² − (dxz + dyz)/2 − dz² is −0.03, with z along the axis of Vzz. These counts move charge from anions to cations, so they compare only between sites with like neighbours, and to about 0.03 electron. A positive imbalance makes Vzz more positive, but uneven p orbitals, which aren't counted, often outweigh it.", "At Nb, Mn1 and Mn2, a coarser mesh of k-points may change the gradient by up to a quarter, or by 0.04 × 10²¹ V/m² where it is small.", "The gradients are those of the magnetic state, whose order, uneven filling of the orbitals or slight distortion can give a site a gradient or an asymmetry that the structure's symmetry forbids. Where it makes a site's atoms differ, the largest is given. Vzz runs from −3.32 to −3.11 at Mn2. An NQR line leaves out the hyperfine field of that order, which would split it.", "The remaining notes are on the crystal's structure and ground state.", "The crystal's structure is within 0.1 Å of space group R-3m.", "Another structure of this formula, one from Alexandria in space group P6_3/mmc, lies 24 meV per atom below the crystal.", "In its magnetic order, a distortion strains the crystal by up to 0.5% and shifts atoms by up to 0.07 Å, which is averaged out in the structure that is given."]}, "run_times": {"this_property": ["Our DFT code, r²SCAN single point with electric field gradients (12 atoms, 1,092 k-points, spin-polarised, 800 eV cutoff): 14 min on 32 vCPUs (Intel Xeon).", "Our DFT code, r²SCAN single point with electric field gradients (12 atoms, 500 k-points, spin-polarised, 800 eV cutoff): 14 min on 16 vCPUs (Intel Xeon).", "Our DFT code, r²SCAN single point (12 atoms, 500 k-points, spin-polarised): 3.6 min on 16 vCPUs (Intel Xeon).", "Together these used 12 vCPU-hours."]}}